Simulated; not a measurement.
{"fragment": "SiHI2", "formula": "SiHI2", "covered_by": "Cl*, 14 in the cell, or 8.9 a nm²", "face": "IrSi(011)", "about": "Part of a network of reactions for the thermal atomic layer deposition of IrSi on itself. The slab was cut from the crystal at rev-vdW-DF2's lattice (a = 5.556, b = 3.295, c = 6.265 Å), and is 7.4 Å thick, with its lowest 50% of atoms held and Si outermost. In rev-vdW-DF2 it had the lowest surface energy, by only 1 to 3%, of 38 endings of 9 low-index faces that aren't polar, each in its smallest cell, at chemical potentials midway between those of the film's equilibria with its two neighbouring solids. In rev-vdW-DF2's tests of this slab with Cl, CO and an adatom, a finer k-mesh than the energies' moved an energy of adsorption by up to 0.03 eV (1.6%), and more held layers by 0.07 eV (4.1%), where the percentages are of those energies' mean size.", "method": "Plane-wave PAW DFT in our DFT code. rev-vdW-DF2 made the structures and vibrations, from starts that learned potentials proposed, and r²SCAN+rVV10, optB88-vdW and RPBE are single points on those structures. optB88-vdW is close kin to rev-vdW-DF2, so their agreement shows little. RPBE has no dispersion, so it binds large fragments too weakly, to the slab and to each other. A star marks what is adsorbed. Energies are electronic, with no zero-point energy unless they say so. PET-MAD ran with D3 dispersion. The slab is Ir48Si48, with its lowest 48 atoms held, in a cell of 1.57 nm² by 25 Å, with a dipole correction. Its k-mesh is 2×2 shifted for structures and 2×2 shifted for energies, which are extrapolated from a Gaussian smearing of 0.2 eV. Each energy had a search for lower electronic states. rev-vdW-DF2's also tested for a magnet, and the other methods have spin only where it found one. In a bond or a structure the slab's atoms are marked (s) and the layer's (l), and z is from the slab's highest atom under the layer alone. Atoms count as bonded within 1.22 times the sum of their covalent radii plus 0.1 Å, and hollows of different stacking aren't told apart. Wavenumbers are with the slab held still, so by the reduced mass the stretch of a bond to one of its atoms is too low, by up to about half where that atom is much the lighter. The layer is held still too, so the stretch of a heavy atom's bond to one of its light atoms can be several times too low. The layer's copies are spectators, and whatever the equation names is added to them. Every structure has that same count, which stay whole on the slab but are arranged anew, and its energy is taken against the layer alone, as its own search arranged it, which needn't be the lowest way. What is added can squeeze the spectators into the rest of a small cell, which can cost more than on a wide face at this coverage. Only a metal atom that is added, bare or in a complex, may bond to spectators, and not if one of its ligands is their like. Any other bond to one counts as another species, and so as another step. Whether such a layer would form, or last at a process's temperature, isn't tested here.", "the_layer_alone_in_rev-vdW-DF2": {"copies_by_their_bonds": {"Cl to 1 Si": 8, "Cl to 2 Ir": 6}}, "known_errors": ["Against 9 binding energies of H, O and small molecules on Ru, Rh and Ir, derived from measurements, the mean absolute error was 0.33 eV (29% of the mean size) in rev-vdW-DF2, 0.49 (43%) in r²SCAN+rVV10, 0.33 (29%) in optB88-vdW and 0.29 (25%) in RPBE. In rev-vdW-DF2, all of them were too strong. RPBE's error is mostly that of NH₃ and two alkanes, which it binds too weakly or not at all. In rev-vdW-DF2, 7 differences between them of over 0.2 eV (0.61 on average) were 25% off, and 100% had the right sign. So rev-vdW-DF2 missed our pass mark (0.2 eV and 25%, with differences under 50% off and 85% right in sign). Trends between faces are barely tested. No measured case had a halogen, a precursor or a large ligand, or was on Mo or a compound.", "That check is of clean faces. Among spectators only two values were checked, water's binding among O on Ru and CO's barrier to burning among O on Rh (with 0.44 of a layer, against the measured 0.5), and the mean absolute error was 0.18 eV (20% of the mean size) in rev-vdW-DF2, 0.33 (37%) in r²SCAN+rVV10, 0.18 (21%) in optB88-vdW and 0.27 (30%) in RPBE. These are too few for a pass.", "A lower arrangement may exist. A fragment that is no step's reactant has seldom had such a start.", "Of 161 random states and tops on covered faces, a search twice as long from another seed found one lower by over 0.1 eV for 29 (18%), by 1.12 eV at most, and only a higher one for 25. It found one for 1 of the 2 that had none.", "In 14 random cases with no spin in the narrower cells, VASP's r²SCAN+rVV10 gave the saddles' heights over their two ends within 0.008 eV of this program's on average (1.0% of their mean size), and 0.04 eV at worst."], "search": "The learned potential PET-MAD relaxed 64 starts, and then 32 changes to the lowest. Some were set aside, as it bonded to a spectator (16 starts); it broke up (12 starts); a spectator rose out of contact with the slab (6 starts). Another learned potential relaxed the lowest again. DFT relaxed 1 of the proposed structures.", "reaction": "2 HI(g) + SiH4(g) → SiHI2* + 2.5 H2(g)", "its_energy_eV": {"covered": {"rev-vdW-DF2": -2.39, "r²SCAN+rVV10": -2.52, "optB88-vdW": -2.26, "RPBE": -0.23, "range": "2.29 eV, 124% of their mean size (0.26 eV without RPBE)", "signs": "agree"}, "clean": {"rev-vdW-DF2": -3.46, "r²SCAN+rVV10": -3.78, "optB88-vdW": -3.38, "RPBE": -2.31}}, "rise_from_the_clean_face_eV": {"rev-vdW-DF2": 1.07, "r²SCAN+rVV10": 1.27, "optB88-vdW": 1.12, "RPBE": 2.08, "range": "1.01 eV, 73% of their mean size (0.20 eV without RPBE)", "signs": "agree"}, "in_rev-vdW-DF2": {"bonded": "Si to 2 Ir; H to 1 Ir; I to 2 Ir", "bonded_on_the_clean_face": "Si to 2 Ir; H to 1 Ir; I to 1 Si", "bonds_to_the_slab_Å": {"Si2–Ir(s)": [2.32, 2.45], "H3–Ir(s)": [1.64], "I4–Ir(s)": [2.69, 2.76]}, "own_bonds_Å": {"I1–Si2": 2.45, "Si2–H3": 1.85, "Si2–I4": 2.75}, "bader_charge_e": 0.96, "bader_charges_e": {"I1": -0.31, "Si2": 1.34, "H3": -0.15, "I4": 0.08}, "work_function_eV": {"the_layer_alone": 5.97, "with_it": 5.54}, "wavenumbers_cm-1": "48 65 79 102 112 130 215 258 427 445 810 1913", "to_the_nearest_spectators_Å": ["I4–Cl(l) 3.28", "I4–Cl(l) 3.55", "I1–Cl(l) 3.55"], "structure_Å": "I1 0.00 0.00 3.40; Si2 0.46 0.40 1.03; H3 -1.23 1.13 0.83; I4 1.82 2.77 1.34; Ir(s) -1.02 1.14 -0.79; Ir(s) 1.04 -0.84 -0.84; Ir(s) 3.20 2.57 -1.04; Ir(s) 0.58 3.68 -0.87; Cl(l) 3.43 0.00 2.03; Cl(l) 0.62 6.04 2.03; Cl(l) -3.28 0.02 2.04"}, "doubts": ["Some of these results are doubtful; see the notes after them."], "notes_on_the_results": {"doubts": ["In rev-vdW-DF2 2 of 5 starts of SiHI2* on the clean face didn't stay as they were. The lowest of those became SiHI* + I*, 0.56 eV below the given state, which may be short-lived."]}, "run_times": ["a search for a fragment's layers with the learned potential PET-MAD (120 atoms): 4,595 s on 16 vCPUs (AMD EPYC).", "anneals by molecular dynamics, and relaxations with a learned potential, and not DFT (110 atoms): 106 s on one shared H100.", "relaxations with a learned potential, and not DFT, 2 runs (110 to 114 atoms): 1 s each on one shared H100.", "rev-vdW-DF2 relaxation of a slab in our DFT code, 6 runs (110 to 114 atoms): 130 to 447 s each on 16 vCPUs (AMD EPYC, Intel Xeon).", "rev-vdW-DF2 single point on a slab in our DFT code, with a search for lower electronic states, 4 runs (110 to 114 atoms): 48 to 576 s each on 16 vCPUs (AMD EPYC, Intel Xeon).", "a search for a fragment's poses with the learned potential PET-MAD (100 atoms): 560 s on 16 vCPUs (Intel Xeon).", "a search for a fragment's poses among spectators with the learned potential PET-MAD (114 atoms): 426 s on 16 vCPUs (Intel Xeon).", "r²SCAN+rVV10 single point on a slab in our DFT code, with a search for lower electronic states, 2 runs (110 to 114 atoms): 423 to 424 s each on 16 vCPUs (Intel Xeon).", "optB88-vdW single point on a slab in our DFT code, with a search for lower electronic states, 2 runs (110 to 114 atoms): 41 to 42 s each on 16 vCPUs (AMD EPYC).", "RPBE single point on a slab in our DFT code, with a search for lower electronic states, 2 runs (110 to 114 atoms): 31 to 55 s each on 16 vCPUs (AMD EPYC).", "rev-vdW-DF2 force constants of an adsorbate by finite differences in our DFT code (114 atoms): 968 s on 16 vCPUs (Intel Xeon)."]}